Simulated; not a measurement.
{"formula": "CrAu5", "space_group": "Amm2", "property": "Bader charges", "method": {"name": "r²SCAN, with Bader's analysis of the density", "program": "our DFT code", "known_error": "In our tests on over 100 crystals, our DFT code's and VASP's mean charges of an element differed by 0.01 e in the median, and by about 0.3 e at most, in perchlorates, where our DFT code's match a calculation with all the electrons."}, "notes": ["Sites are numbered by element in the order of the structure's list, and are given only where an element's atoms differ by 0.05 e or more.", "A Bader charge is not an oxidation state: in a salt it's usually smaller, and in an alloy it also counts how the atoms share the space.", "Our own script averages the atoms' charges, and gives any maximum of the density on a bond between two like atoms of a non-metal or metalloid to those atoms.", "Electrons between the atoms, as in an electride, count as an atom's unless the density has a maximum there.", "The values leave out spin–orbit coupling.", "The remaining notes are on the crystal's structure and ground state.", "r²SCAN puts the magnetic metals Cr, Fe and Co too low in energy beside many of their compounds, so one that has been made can seem unstable, most of all where that element is among its competing phases.", "r²SCAN can give a metal moments that are too large, or that the real one lacks, and can choose the wrong order."], "caution": "The crystal's structure or ground state is in some doubt; see the notes after the results.", "structure": {"cell": {"a": 4.795, "b": 2.902, "c": 14.879}, "sites": [["Cr", "2a", 0, 0, 0], ["Au", "2a", 0, 0, 0.3375], ["Au", "2a", 0, 0, 0.662], ["Au", "2b", 0.5, 0, 0.2217], ["Au", "2b", 0.5, 0, 0.553], ["Au", "2b", 0.5, 0, 0.8894]], "relaxed_in": "r²SCAN", "starting_structure": "a calculated one from the Alexandria database"}, "values": {"mean_charges_e": {"Cr": 0.93, "Au": -0.19}, "charges_of_unlike_sites_e": {"Au1": -0.23, "Au2": -0.24, "Au3": -0.01, "Au4": -0.33, "Au5": -0.12}, "mean_basin_volumes_Å3": {"Cr": 11.8, "Au": 18.3}}, "ground_state": {"method": "r²SCAN", "program": "our DFT code", "energy_above_hull_meV_per_atom": 38, "magnetic_order": "antiferromagnetic"}, "notes_on_the_results": {"notes": ["The remaining notes are on the crystal's structure and ground state.", "Another structure of this formula, one from Alexandria in space group Cmmm, lies 22 meV per atom below the crystal.", "In its magnetic order, a distortion strains the crystal by up to 0.3% and shifts atoms by up to 0.01 Å, which is averaged out in the structure that is given."]}, "run_times": {"this_property": ["Our DFT code, r²SCAN single point with Bader charges (12 atoms, 486 k-points, spin-polarised): 2.5 min on 16 vCPUs (Intel Xeon)."]}}